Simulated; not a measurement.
{"formula": "C16H13FN2O6", "space_group": "P2_1", "property": "relaxed structure and formation energy", "method": {"name": "r²SCAN+rVV10", "program": "dft", "known_error": "On molecular and organic crystals with hydrogen in our tests, none with a Hubbard U, it put 14 formation energies 0.1 eV per atom below their measured enthalpies, and made volumes 5% too small, on average. Its competing phases and elements may have used any of our builds. Put on one zero, their energies agreed within 0.13 meV per atom in nine of ten, but about one magnetic run in fifty ended in another state."}, "notes": ["The hull is built from a list of measured and predicted phases of these elements, in the same method. Most of those were relaxed by a learned potential and then loosely by DFT, which in a few left the potential's cell as it was.", "The formation energy leaves out zero-point energy, which matters with so much hydrogen, and in our tests those of compounds rich in N–H bonds lay 0.06 to 0.19 eV per atom below their measured enthalpies.", "The cohesive energy is relative to free atoms, and not to free molecules.", "An organic compound can lie far above the hull and still keep, since its bonds change only over high barriers.", "The groups are judged by their atoms' distances, and leave out bonds to metals.", "A label such as C1 counts that element's sites, in the structure's order.", "The formation energy is relative to graphite, H₂ molecules, O₂ molecules, N₂ molecules and F₂ molecules.", "Our list of phases has no other structure of this formula, so none was compared.", "In a crystal of molecules, the gap in r²SCAN+rVV10 was typically 35 to 45% narrower than by G₀W₀ in our tests."], "caution": "Some of these results are doubtful; see the notes after them.", "values": {"formation_energy_eV_per_atom": -0.336, "energy_above_hull_meV_per_atom": 296, "cohesive_energy_eV_per_atom": 5.11, "band_gap_eV": 3.68, "gap_is_direct": true, "least_direct_gap_eV": 3.68, "density_g_per_cm3": 1.64, "volume_Å3_per_atom": 9.28, "magnetic_order": "none", "covalent_groups_of_non_metals_per_formula_unit": {"C16H13FN2O6": 1}, "dimensions_of_bonding": 0, "is_polar": true, "nearest_neighbours_Å": {"H–N": 1.03, "C–H": 1.08, "C–O": 1.21, "C–F": 1.34, "C–C": 1.35, "C–N": 1.37}, "neighbours": {"C1, C2, C4, C5 and C10": "1 H at 1.08 to 1.09 Å and 2 C at 1.39 to 1.40 Å (C–C–C 120°)", "C3": "1 O at 1.23 Å, 1 N at 1.38 Å and 1 C at 1.43 Å", "C6": "1 F at 1.34 Å and 2 C at 1.35 and 1.43 Å", "C7, C8 and C13": "1 H at 1.08 to 1.09 Å, 1 O at 1.44 Å and 2 C at 1.45 to 1.51 Å", "C9": "3 C (2 at 1.40 and 1 at 1.48 Å)", "C11": "1 O at 1.22 Å and 2 N at 1.38 and 1.39 Å", "C12": "1 H at 1.08 Å, 1 C at 1.35 Å and 1 N at 1.37 Å (C–C–N 121°)", "C14": "2 H at 1.09 Å (110° apart), 1 O at 1.44 Å and 1 C at 1.50 Å (O–C–C 107°)", "C15": "1 H at 1.09 Å, 1 O at 1.41 Å, 1 N at 1.45 Å and 1 C at 1.51 Å", "C16": "2 O at 1.21 and 1.35 Å and 1 C at 1.48 Å", "H1, H2, H3, H5, H6, H7, H8, H9, H10, H11, H12 and H13": "1 C at 1.08 to 1.09 Å", "H4": "1 N at 1.03 Å, facing 1 O at 1.79 Å (N–H···O 170°)", "O1, O3 and O4": "1 C at 1.21 to 1.23 Å", "O2": "2 C at 1.44 Å (61° apart)", "O5 and O6": "2 C at 1.35 to 1.44 Å (107 to 117° apart)", "N1": "1 H at 1.03 Å and 2 C at 1.38 Å (C–N–C 128°)", "N2": "3 C (1 at 1.37, 1 at 1.39 and 1 at 1.45 Å)", "F": "1 C at 1.34 Å"}, "lowest_mixture_of_other_formulas": [{"formula": "NH4HCO3", "space_group": "Pccn", "share_of_atoms": 0.395, "formation_energy_eV_per_atom": -0.965, "structure_is_from": "the Materials Project"}, {"formula": "C", "share_of_atoms": 0.382}, {"formula": "H2O", "space_group": "R-3", "share_of_atoms": 0.118, "formation_energy_eV_per_atom": -1.067, "structure_is_from": "the Materials Project"}, {"formula": "NH4HF2", "space_group": "Pmna", "share_of_atoms": 0.105, "formation_energy_eV_per_atom": -1.183, "structure_is_from": "the Materials Project"}], "energy_above_that_mixture_meV_per_atom": 296}, "structure": {"cell": {"a": 7.194, "b": 5.486, "c": 18.371, "beta": 103.42}, "sites": [["C", "2a", -0.0212, 0, 0.137], ["C", "2a", -0.0196, 0.2031, 0.0917], ["C", "2a", 0.107, 0.6692, 0.4119], ["C", "2a", 0.1265, 0.8312, 0.1471], ["C", "2a", 0.1282, 0.2341, 0.0551], ["C", "2a", 0.1837, 0.6577, 0.3465], ["C", "2a", 0.2076, 0.643, 0.6859], ["C", "2a", 0.2813, 0.5184, 0.6287], ["C", "2a", 0.2766, 0.865, 0.1115], ["C", "2a", 0.2753, 0.0652, 0.0644], ["C", "2a", 0.3118, 0.0319, 0.4492], ["C", "2a", 0.3172, 0.816, 0.3352], ["C", "2a", 0.3479, 0.845, 0.7156], ["C", "2a", 0.3927, 0.8833, 0.7988], ["C", "2a", 0.4628, 0.6517, 0.6247], ["C", "2a", 0.4415, 0.6959, 0.1231], ["H", "2a", 0.1351, 0.8352, 0.9167], ["H", "2a", 0.0576, 0.6572, 0.6855], ["H", "2a", 0.1395, 0.4694, 0.8367], ["H", "2a", 0.1126, 0.9035, 0.5014], ["H", "2a", 0.1246, 0.6708, 0.1811], ["H", "2a", 0.1278, 0.3897, 0.0188], ["H", "2a", 0.1996, 0.4239, 0.58], ["H", "2a", 0.2685, 0.9576, 0.8157], ["H", "2a", 0.2922, 0.0134, 0.6868], ["H", "2a", 0.3797, 0.8071, 0.287], ["H", "2a", 0.3896, 0.0875, 0.0355], ["H", "2a", 0.4376, 0.7139, 0.8291], ["H", "2a", 0.4341, 0.7788, 0.5776], ["O", "2a", 0.0099, 0.0242, 0.5734], ["O", "2a", 0.293, 0.4058, 0.7005], ["O", "2a", 0.3666, 0.1932, 0.4949], ["O", "2a", 0.4418, 0.1892, 0.915], ["O", "2a", 0.4514, 0.5532, 0.1837], ["O", "2a", 0.4803, 0.2737, 0.306], ["N", "2a", 0.1743, 0.8658, 0.4574], ["N", "2a", 0.3811, -0.0013, 0.3855], ["F", "2a", 0.1158, 0.4826, 0.2968]], "relaxed_in": "r²SCAN+rVV10", "before_relaxation": {"source": "a measured one from the Crystallography Open Database", "space_group": "P2_1", "cell": {"a": 7.354, "b": 5.515, "c": 19.29, "beta": 100.93}, "sites": [["C", "2a", 0.0221, 0, 0.1325], ["C", "2a", 0.0295, 0.1787, 0.0832], ["C", "2a", 0.1133, 0.7248, 0.4158], ["C", "2a", 0.1634, 0.8321, 0.1478], ["C", "2a", 0.1735, 0.1939, 0.0496], ["C", "2a", 0.1918, 0.7111, 0.3541], ["C", "2a", 0.2094, 0.6791, 0.6808], ["C", "2a", 0.2817, 0.5681, 0.623], ["C", "2a", 0.3121, 0.8457, 0.1137], ["C", "2a", 0.3164, 0.0238, 0.0639], ["C", "2a", 0.3164, 0.0777, 0.4503], ["C", "2a", 0.3244, 0.8643, 0.3424], ["C", "2a", 0.3443, 0.8705, 0.714], ["C", "2a", 0.3866, 0.8713, 0.7916], ["C", "2a", 0.4609, 0.6986, 0.6215], ["C", "2a", 0.4713, 0.6763, 0.1299], ["H", "2a", 0.0666, 0.7901, 0.927], ["H", "2a", 0.0759, 0.7038, 0.6769], ["H", "2a", 0.0781, 0.4925, 0.8445], ["H", "2a", 0.1267, 0.9394, 0.4947], ["H", "2a", 0.1585, 0.7107, 0.1809], ["H", "2a", 0.1778, 0.3171, 0.0171], ["H", "2a", 0.1991, 0.5176, 0.5794], ["H", "2a", 0.2773, 0.9142, 0.8102], ["H", "2a", 0.2998, 0.031, 0.6967], ["H", "2a", 0.3744, 0.8477, 0.3018], ["H", "2a", 0.4144, 0.0307, 0.0398], ["H", "2a", 0.4281, 0.7121, 0.8092], ["H", "2a", 0.4393, 0.8238, 0.5848], ["O", "2a", 0.003, 0.0806, 0.5697], ["O", "2a", 0.2866, 0.4383, 0.6889], ["O", "2a", 0.3675, 0.2348, 0.4932], ["O", "2a", 0.4104, 0.155, 0.9046], ["O", "2a", 0.4688, 0.5485, 0.1873], ["O", "2a", 0.4891, 0.3101, 0.3122], ["N", "2a", 0.1779, 0.9167, 0.4587], ["N", "2a", 0.3867, 0.045, 0.3896], ["F", "2a", 0.1268, 0.5372, 0.307]]}}, "measured": ["Measured at 298 K: a = 7.354 Å, b = 5.515 Å, c = 19.290 Å and β = 100.93° (Wagner et al., Acta Crystallographica E, 2003; COD 2202418). The relaxed volume is 8.2% smaller. In the measured cell, the relaxed fractional coordinates put the farthest atom 0.67 Å from its measured place."], "notes_on_the_results": {"notes": ["DFT reaches this structure both by itself and after a learned potential has taken the relaxation's first steps. No distortion of lower symmetry was looked for, except any that an order of spins or orbitals brings, so the crystal may be unstable against one.", "The crystal's relaxation moved far from the starting structure.", "Its volume ends 8% smaller than in the measured structure from which it began. The calculation leaves out thermal and zero-point expansion.", "The strongest bonds, judged by their lengths, form separate C₁₆H₁₃O₆N₂F groups, and the shortest contact between those is H–O at 1.79 Å. Between atoms other than H it is O–N at 2.80 Å.", "No moments survive from a start with parallel spins.", "The band gap is direct, at a point near k = (0.03, 0.46, 0.38). The conduction bands are as low at a point near k = (0.3, 0.42, 0.2), to within 0.01 eV. Here k is in the reciprocal axes of the conventional cell."]}, "run_times": {"relaxation_and_ground_state": ["The learned potential PET-MAD, first guess at the structure, which DFT may not use (76 atoms): 73 s on 4 vCPUs (AMD EPYC).", "r²SCAN+rVV10 single point, 2 runs (76 atoms, 12 k-points, spin-polarised): 30 to 45 s each on 16 vCPUs (Intel Xeon).", "r²SCAN+rVV10 relaxation, 4 runs (76 atoms): from 15 s (18 k-points, 2 steps) to 95 s (12 k-points, 20 steps) on 16 vCPUs, summing to 4.6 min.", "r²SCAN+rVV10 single point with band energies, 3 runs (76 atoms, 18 k-points): from 12 s (bands at 8 k-points) to 52 s (bands at 31 k-points) on 16 vCPUs, summing to 93 s.", "Together these used 2.0 vCPU-hours."]}}